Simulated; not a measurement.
{"material": "amorphous Nb₆₃Ti₃₇ oxide", "nominal_atomic_percent": {"Nb": 19.0, "O": 69.83, "Ti": 11.16}, "how_its_cells_were_made": "The learned potential PET-MAD-S 1.6 cooled 6 melts of about 98 atoms (starting temperature 3300 to 3600 K) at 73 to 80 K/ps, with its pressure corrected to DFT's, to 45% of their starting temperature, and then to 300 K in a few ps. VASP, in r²SCAN+rVV10 without spin, then relaxed each glass's atoms and volume at 0 K. Springs kept the hot anions from pairing. So fast a quench leaves more disorder than a real glass has, and the composition may really crystallise or unmix.", "cell": "Number 3 of 6. One cell's values scatter about the glass's.", "atoms_in_the_cell": {"Nb": 18, "O": 67, "Ti": 11}, "structure": {"method": "A learned potential's quench, last relaxed in r²SCAN+rVV10 by our DFT code.", "cubic_cell_side_angstrom": 10.802, "positions_angstrom": {"Nb": [[3.37, 5.81, 5.01], [10.3, 0.2, 10.5], [6.28, 8.81, 9.22], [1.55, 3.68, 6.94], [5.31, 6.51, 2.0], [8.49, 1.83, 2.96], [9.22, 3.9, 7.25], [3.57, 2.47, 2.83], [0.38, 1.2, 5.27], [10.34, 5.57, 4.26], [0.38, 2.9, 1.49], [7.77, 4.62, 1.91], [10.63, 6.07, 0.93], [1.69, 10.11, 2.39], [2.89, 7.52, 10.3], [4.12, 10.64, 6.78], [6.35, 2.72, 7.95], [4.39, 10.32, 0.68]], "O": [[7.83, 4.5, 8.51], [6.5, 2.05, 9.68], [2.13, 9.88, 6.32], [5.23, 1.33, 7.24], [4.41, 10.66, 4.95], [6.55, 7.84, 2.1], [1.12, 4.79, 5.12], [8.97, 6.86, 8.73], [1.75, 3.17, 2.69], [2.05, 2.15, 5.9], [0.62, 5.89, 2.58], [9.93, 2.09, 4.32], [1.09, 1.53, 0.26], [3.1, 4.82, 6.82], [8.85, 9.15, 3.13], [9.12, 4.74, 5.61], [1.42, 8.83, 3.65], [8.61, 8.43, 6.23], [10.35, 10.34, 5.52], [1.14, 6.86, 10.69], [6.1, 6.82, 8.63], [7.67, 2.83, 1.19], [0.35, 9.95, 1.15], [5.3, 1.96, 3.81], [7.59, 3.37, 3.66], [5.25, 10.04, 2.3], [0.3, 8.4, 7.24], [0.63, 0.74, 8.88], [7.72, 9.54, 8.37], [9.06, 1.52, 10.04], [10.6, 2.49, 6.76], [1.25, 0.7, 3.65], [2.11, 9.05, 9.39], [9.65, 7.68, 1.06], [0.47, 4.26, 0.26], [2.83, 0.42, 8.12], [6.11, 5.1, 3.05], [3.92, 4.04, 4.21], [0.06, 4.64, 7.84], [2.3, 7.23, 5.62], [6.15, 10.44, 10.49], [5.03, 9.29, 7.61], [2.9, 9.1, 1.17], [4.02, 6.67, 3.44], [10.5, 7.21, 4.87], [4.3, 3.21, 1.48], [3.75, 0.99, 10.49], [3.22, 0.66, 2.13], [7.19, 0.67, 2.1], [8.87, 5.32, 0.28], [4.54, 8.71, 10.27], [6.49, 5.48, 0.65], [5.17, 4.19, 8.5], [2.25, 3.11, 8.63], [8.08, 2.3, 7.31], [6.17, 3.71, 6.11], [6.62, 9.31, 4.62], [3.88, 6.48, 0.75], [3.37, 6.59, 8.79], [8.77, 5.86, 2.98], [8.59, 10.19, 0.41], [4.91, 6.23, 5.97], [9.9, 1.31, 1.72], [9.69, 3.71, 2.39], [7.34, 7.85, 10.5], [10.25, 9.55, 9.2], [7.8, 0.64, 4.45]], "Ti": [[7.65, 6.04, 9.69], [8.41, 9.6, 4.81], [5.85, 3.64, 4.42], [2.3, 1.55, 9.49], [1.08, 8.52, 5.5], [1.22, 9.87, 8.14], [4.69, 5.73, 7.79], [8.23, 8.68, 1.45], [5.97, 10.78, 3.83], [7.47, 1.13, 0.16], [9.28, 8.44, 7.9]]}}, "density": {"method": "The volume that VASP's r²SCAN+rVV10 gave after the learned potential's quench.", "known_error": "It was 4% from the measured density (root mean square) in 45 oxide glasses and dense films.", "g_per_cm3": 4.31}, "thermal_conductivity": {"method": "Calculated by the harmonic theory of Allen and Feldman, in r²SCAN+rVV10 without spin, by our plane-wave PAW DFT code. That relaxed the cell's atoms again at its volume, to 0.003 eV/Å, and found its force constants by perturbation theory, at 500 eV and Γ. They were interpolated to 4×4×4 wavevectors, with the long-ranged forces of the Born charges. A mode's diffusivity sums its couplings to the others by the heat flux, and we gave that sum's delta function a Gaussian's standard deviation of 1.2 meV, which is four spacings of the lower half of the modes. The modes have Bose–Einstein statistics, and the structure is frozen at every temperature. Anharmonicity, the long free paths of sound waves, any electrons' heat and a film's interfaces are left out.", "known_error": "It usually reads low, and it failed its check on films. For about 55 bulk oxide glasses at room temperature, it gave a median 0.8 of the measured value, and 0.65 to 1.1 for eight in ten. About a quarter of those were measured as diffusivities, which we multiplied by our own heat capacities. For 19 oxide and nitride films the median was 0.8 too, but that range was 0.5 to 1.6, and it predicted the changes between one laboratory's films no better than assuming none. In–Zn and In–Ga–Zn oxides read 0.45 to 0.75, and no oxide of Hf or Zr could be checked. Other temperatures are nearly unchecked, and the cold values can be much lower still, as Si₃N₄'s was at 100 K.", "at_300_k_w_per_m_k": 0.919, "along_x_y_and_z_at_300_k_w_per_m_k": [0.991, 0.849, 0.915], "by_temperature_w_per_m_k": {"100 K": 0.455, "150 K": 0.633, "200 K": 0.76, "250 K": 0.852, "300 K": 0.919, "400 K": 1.0, "500 K": 1.05, "600 K": 1.08}}, "dielectric_response": {"method": "Perturbation theory in r²SCAN+rVV10 by our DFT code, on a shifted 2×2×2 mesh, with the ions' part from the harmonic modes at Γ. One soft mode can dominate that part in a cell.", "known_error": "These weren't themselves checked against measurements. In 356 oxide cells both constants were a median 2% above those of a method in VASP, whose static constant erred by about 25% against measured oxides. That one was 1.6 to 1.8 times too high for five of nine films with much La or Zr, and only 0.4 to 0.6 of the four highest measured constants, those of Nb₂O₅, SrTa₂O₆, LaLuO₃ and a bismuth borate.", "electronic_dielectric_constant": 5.0, "static_dielectric_constant": 28.3, "mean_born_charges_e": {"Nb": 6.31, "O": -2.6, "Ti": 5.49}}, "run_times": ["r²SCAN+rVV10 relaxation, perturbation theory with a field and Allen–Feldman sums in our DFT code (96 atoms): 565 s on 16 vCPUs (AMD EPYC)."]}